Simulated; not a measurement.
{"formula": "Mg2InPN4", "space_group": "Pmn2_1", "property": "Seebeck coefficient against doping and temperature", "of": {"carriers": "electrons"}, "method": {"name": "Boltzmann equation at a constant relaxation time, on r²SCAN's bands with spin–orbit coupling", "program": "The DFT code and BoltzTraP2 26.3.1"}, "notes": ["BoltzTraP2 interpolated the bands from 174 k-points that symmetry leaves distinct, and misses further points near the edges by about 1 meV.", "Each mass is that of one parabolic band with as many electrons and the same conductivity or Seebeck coefficient.", "The values without an axis are for grains of all orientations side by side.", "While one sign of carrier conducts, the coefficient depends on how the relaxation time changes with energy, and not on its length. The second set of values has scattering in proportion to the density of states, which in doped crystals missed measurements by more, nearly always falling short, and sometimes had the wrong sign.", "The highest power factor is sought among the dopings of 10¹⁷ to 10²¹ per cm³ that give the coefficient the carriers' own sign, and leave the Fermi level within 0.5 eV of the gap.", "Doping only moves the Fermi level in the static crystal's bands, which is crude at 10²¹ per cm³. Phonon drag and polarons are left out, and whether the crystal can be so doped or so heated isn't calculated.", "The remaining notes are on the crystal's structure and ground state.", "The gap in r²SCAN is typically 20 to 30% too narrow, by our tests."], "caution": "Some of these results are doubtful; see the notes after them.", "values": {"net_doping_per_cm3": [1e+18, 1e+19, 1e+20, 1e+21], "seebeck_coefficient_microvolt_per_K": {"300 K": [-341, -158, -44, null], "600 K": [-432, -239, -86, null], "900 K": [-486, -292, -122, null]}, "seebeck_coefficient_with_scattering_by_density_of_states_microvolt_per_K": {"300 K": [-290, -118, -23, null], "600 K": [-380, -190, -49, null], "900 K": [-432, -238, -75, null]}, "seebeck_coefficient_by_axis_microvolt_per_K": {"a": {"300 K": [-341, -159, -45, null], "600 K": [-433, -241, -88, null], "900 K": [-489, -294, -124, null]}, "b": {"300 K": [-340, -158, -44, null], "600 K": [-431, -238, -85, null], "900 K": [-485, -290, -120, null]}, "c": {"300 K": [-340, -157, -44, null], "600 K": [-430, -238, -84, null], "900 K": [-484, -289, -119, null]}}, "conductivity_over_relaxation_time_1e18_per_ohm_m_s": {"300 K": [0.092, 0.91, 8.0, null], "600 K": [0.088, 0.87, 7.9, null], "900 K": [0.084, 0.83, 7.6, null]}, "conductivity_over_relaxation_time_by_axis_1e18_per_ohm_m_s": {"a": {"300 K": [0.12, 1.2, 11, null], "600 K": [0.12, 1.2, 11, null], "900 K": [0.11, 1.1, 10, null]}, "b": {"300 K": [0.076, 0.74, 6.5, null], "600 K": [0.072, 0.71, 6.4, null], "900 K": [0.068, 0.67, 6.1, null]}, "c": {"300 K": [0.079, 0.77, 6.7, null], "600 K": [0.074, 0.73, 6.6, null], "900 K": [0.07, 0.7, 6.3, null]}}, "fermi_level_above_the_conduction_band_bottom_eV": {"300 K": [-0.04, 0.04, 0.24, null], "600 K": [-0.13, 0.0, 0.23, null], "900 K": [-0.25, -0.06, 0.21, null]}, "conductivity_mass_in_electron_masses": {"300 K": [0.31, 0.31, 0.35, null], "600 K": [0.32, 0.32, 0.36, null], "900 K": [0.34, 0.34, 0.37, null]}, "seebeck_mass_in_electron_masses": {"300 K": [0.3, 0.31, 0.32, null], "600 K": [0.31, 0.31, 0.32, null], "900 K": [0.32, 0.32, 0.33, null]}, "highest_power_factor_over_relaxation_time_1e10_W_per_m_K2_s": {"300 K": 2.3, "600 K": 6.3, "900 K": 11}, "doping_at_that_power_factor_per_cm3": {"300 K": 2e+19, "600 K": 4e+19, "900 K": 8e+19}, "seebeck_coefficient_at_that_power_factor_microvolt_per_K": {"300 K": -130, "600 K": -135, "900 K": -136}, "gap_of_these_bands_eV": 2.36}, "structure": {"cell": {"a": 6.433, "b": 5.662, "c": 5.23}, "sites": [["Mg", "4b", 0.2472, 0.169, 0], ["In", "2a", 0, 0.3522, 0.4981], ["P", "2a", 0, 0.676, 0.9925], ["N", "2a", 0, 0.3938, 0.0828], ["N", "2a", 0, 0.6898, 0.6775], ["N", "4b", 0.2078, 0.8188, 0.1046]], "relaxed_in": "r²SCAN", "starting_structure": "a calculated one from the Alexandria database"}, "ground_state": {"method": "r²SCAN", "program": "dft", "energy_above_hull_meV_per_atom": 8, "magnetic_order": "none"}, "notes_on_the_results": {"notes": ["The bands have a gap of 2.36 eV, against a gap of 2.36 eV without spin–orbit coupling.", "Within 0.3 eV of their bottom, the conduction bands have minima at Γ (one valley).", "A null Seebeck coefficient at one doping is where the Fermi level would lie over 0.5 eV beyond the gap, which wasn't calculated."], "on_the_method": {"known_error": "In our only tests with gaps over 1 eV in r²SCAN, on three oxides and TiCoSb, whose gaps reach 2.2 eV, it fell short of all 14 measured coefficients, typically by a third."}}, "run_times": {"this_property": ["r²SCAN+SOC single point with band energies, 3 runs (16 atoms, 48 k-points): from 20 s (bands at 45 k-points) to 50 s (bands at 121 k-points) on 16 vCPUs (AMD EPYC), summing to 92 s.", "BoltzTraP2, band interpolation and Boltzmann transport (16 atoms, 16 bands, 174 irreducible k-points): 7 s on 4 vCPUs (AMD EPYC).", "BoltzTraP2, band interpolation and search for valleys (16 atoms, 16 bands, 174 irreducible k-points): 4 s on 4 vCPUs (AMD EPYC).", "Together these used 25 vCPU-minutes."]}}